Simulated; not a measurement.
{"material": "amorphous Ti₅₅Ge₄₅ oxide", "family": "optical oxide films and glasses", "design": {"base": "Ge", "second": "Ti", "second_percent": 55, "third": null, "third_percent": 0, "fourth": null, "fourth_percent": 0}, "nominal_atomic_percent": {"Ge": 15.0, "O": 66.67, "Ti": 18.33}, "method": "One cell of this glass, which learned potentials quenched from the melt and DFT then relaxed. One cell's values scatter about the glass's. Springs kept the hot anions from pairing. So fast a quench leaves more disorder than a real glass has, and the composition may really crystallise or unmix. VASP then calculated the cells in r²SCAN+rVV10 at one k-point, without spin. A cell counts as relaxed if no force is over 0.15 eV/Å. A learned potential proposes how the ions follow a strain or a field, and directions in which it slides are pinned. That can leave one cell's modulus a fifth too high. The moduli are Voigt's averages, an upper bound. Neighbours are counted within 1.32 times the cation's usual distance to its three nearest anions, and their means are over the cations. The mean bond length averages each kind of bond's median. The formation energy is from the elements' crystals and molecules, whose runs had their own cutoff and k-meshes, with no correction. The electrons' responses are plain r²SCAN's. The spectrum is of independent electrons on a finer mesh, with the empty bands raised by HSE06's shift. Tauc's line is fitted where α is 30,000 to 200,000 per cm, and no gap is given where it ends well below the cells' lowest transitions. The index is at 633 nm, from ε∞ in a finite field, with that spectrum's dispersion.", "check_against_measurements": {"summary": "Against measurements on dense films and bulk glasses of oxides and oxynitrides, this method's mean error, and its root-mean-square error in a change, were: density 1% low and 5% (45 cases); Young's modulus 18% low and 21% (29 cases); index 1% high and 3% (34 cases); dielectric constant κ 3% low and 37% (76 cases); Tauc gap 13% low and 23% (31 cases, and 1 with no value). Over amorphous materials of all sorts, they were 1% high and 2% for 50 bond lengths, and 1% high and 13% for 53 coordination numbers. No formation energy or thermal conductivity was compared.", "properties": {"density": {"bar": "met", "least_change_taken_as_resolved": "12%"}, "Young's modulus": {"bar": "missed, with an error in a change of 21% (23% among films), against a bar of 11% and 64% for predicting no change", "least_change_taken_as_resolved": "26%"}, "refractive index": {"bar": "missed, with an error in a change of 4.1% among films, against a bar of 3.5% and 19% for predicting no change", "least_change_taken_as_resolved": "7%"}, "dielectric constant κ": {"bar": "missed, with an error in a change of 37% (45% among films), against a bar of 15% and 90% for predicting no change", "least_change_taken_as_resolved": "57%"}, "Tauc gap": {"bar": "missed, with an error in a change of 23%, against a bar of 9% and 39% for predicting no change", "least_change_taken_as_resolved": "26%"}, "mean bond length": {"bar": "missed, with an error in a change of 2.7% among films, against a bar of 2% and 22% for predicting no change", "least_change_taken_as_resolved": "4%"}, "mean coordination number": {"bar": "missed, with an error in a change of 13% (15% among films), against a bar of 10% and 69% for predicting no change", "least_change_taken_as_resolved": "17%"}}}, "atoms_in_the_cell": {"Ge": 15, "O": 66, "Ti": 18}, "density_g_per_cm3": 3.816, "youngs_modulus_gpa": 77.475, "mean_coordination": 4.818, "mean_bond_length_angstrom": 1.849, "formation_energy_ev_per_atom": -2.56, "static_dielectric_constant": 13.303, "refractive_index": 2.019, "tauc_gap_ev": 4.363, "bulk_modulus_gpa": 53.939, "shear_modulus_gpa": 30.729, "electronic_dielectric_constant": 3.9, "hse06_gap_between_levels_at_gamma_ev": 4.446, "failures": [], "structure_from_the_learned_potential": {"cubic_cell_side_angstrom": 10.941, "positions_angstrom": {"Ge": [[1.659, 4.825, 7.73], [3.746, 1.658, 0.643], [7.988, 5.632, 0.522], [0.769, 4.464, 2.296], [3.644, 8.179, 2.684], [0.466, 8.839, 6.429], [1.026, 2.239, 0.247], [1.363, 10.326, 2.028], [8.763, 7.7, 5.888], [8.445, 0.992, 9.127], [6.818, 10.615, 2.235], [6.804, 2.854, 5.16], [6.837, 4.955, 7.477], [2.771, 10.396, 4.806], [3.389, 10.017, 9.656]], "O": [[1.459, 10.882, 3.711], [9.326, 10.762, 10.125], [4.26, 9.879, 8.144], [4.507, 1.693, 8.022], [8.708, 8.21, 7.555], [5.347, 7.684, 3.405], [6.237, 4.318, 5.966], [6.587, 6.574, 1.077], [7.837, 5.961, 9.736], [2.136, 5.662, 6.257], [0.276, 1.975, 9.678], [8.417, 9.987, 1.972], [9.89, 7.986, 9.968], [4.002, 9.56, 3.906], [4.251, 7.086, 1.367], [10.822, 10.026, 7.639], [9.509, 6.287, 1.041], [2.653, 2.824, 10.761], [4.431, 5.297, 4.147], [10.212, 4.761, 9.942], [3.735, 0.485, 5.815], [4.065, 5.227, 10.24], [6.458, 10.508, 3.916], [5.972, 2.839, 3.631], [6.615, 6.695, 7.512], [1.389, 7.726, 10.39], [7.49, 8.138, 4.823], [1.606, 5.65, 9.277], [8.452, 4.352, 7.652], [8.437, 2.582, 9.764], [7.365, 5.51, 3.358], [4.143, 0.267, 10.645], [7.603, 4.006, 1.041], [6.536, 1.451, 6.16], [0.727, 7.672, 7.73], [3.025, 3.688, 7.973], [1.161, 5.667, 1.093], [5.683, 9.574, 1.348], [1.657, 10.317, 9.382], [10.228, 8.483, 5.235], [10.481, 4.897, 3.423], [10.909, 9.656, 1.267], [4.538, 7.578, 5.875], [8.478, 3.206, 4.751], [3.85, 8.513, 10.445], [5.979, 9.547, 6.54], [4.99, 4.386, 1.97], [3.611, 3.012, 5.214], [3.659, 7.117, 8.332], [6.012, 8.184, 9.302], [4.086, 1.879, 2.315], [6.956, 0.256, 8.625], [0.216, 3.913, 7.524], [2.246, 3.933, 3.027], [2.547, 7.253, 3.749], [9.037, 5.999, 5.653], [2.049, 9.227, 5.895], [0.084, 3.082, 1.403], [7.677, 8.531, 10.842], [1.784, 0.838, 1.06], [6.884, 1.255, 1.553], [1.538, 1.411, 7.017], [5.16, 2.651, 10.92], [5.86, 4.125, 8.66], [2.638, 9.229, 1.678], [9.632, 1.448, 7.814]], "Ti": [[5.902, 8.984, 4.758], [7.83, 7.648, 9.091], [5.701, 5.951, 2.726], [5.679, 0.356, 7.339], [3.256, 2.106, 6.72], [5.685, 8.146, 0.289], [3.064, 6.723, 10.008], [0.001, 6.209, 10.726], [3.945, 3.481, 3.469], [6.243, 2.957, 1.606], [5.035, 8.077, 7.63], [8.864, 4.903, 4.232], [9.684, 3.552, 8.66], [0.452, 8.717, 9.192], [3.344, 6.399, 5.124], [0.411, 0.798, 8.19], [9.227, 9.46, 0.471], [4.381, 3.651, 9.444]]}}, "structure_relaxed_by_dft": {"cubic_cell_side_angstrom": 10.938, "positions_angstrom": {"Ge": [[1.645, 4.828, 7.732], [3.743, 1.659, 0.647], [7.998, 5.632, 0.514], [0.776, 4.488, 2.298], [3.658, 8.186, 2.682], [0.479, 8.826, 6.418], [1.021, 2.251, 0.242], [1.365, 10.325, 2.034], [8.752, 7.697, 5.885], [8.455, 0.961, 9.112], [6.807, 10.614, 2.234], [6.802, 2.854, 5.16], [6.843, 4.96, 7.481], [2.783, 10.402, 4.816], [3.383, 10.016, 9.663]], "O": [[1.463, 10.884, 3.723], [9.364, 10.699, 10.074], [4.257, 9.865, 8.148], [4.501, 1.687, 8.04], [8.692, 8.24, 7.549], [5.358, 7.681, 3.405], [6.227, 4.311, 5.978], [6.586, 6.566, 1.069], [7.828, 5.968, 9.723], [2.126, 5.668, 6.263], [0.264, 1.976, 9.67], [8.411, 10.004, 1.947], [9.876, 7.955, 9.962], [4.015, 9.566, 3.908], [4.253, 7.071, 1.368], [10.832, 10.031, 7.604], [9.512, 6.304, 1.045], [2.651, 2.826, 10.748], [4.441, 5.292, 4.141], [10.192, 4.764, 9.958], [3.756, 0.486, 5.834], [4.049, 5.223, 10.252], [6.47, 10.511, 3.922], [5.959, 2.836, 3.634], [6.621, 6.705, 7.499], [1.377, 7.742, 10.364], [7.488, 8.127, 4.804], [1.594, 5.65, 9.285], [8.454, 4.343, 7.667], [8.445, 2.546, 9.774], [7.359, 5.493, 3.353], [4.152, 0.264, 10.65], [7.617, 4.001, 1.023], [6.53, 1.45, 6.169], [0.71, 7.664, 7.737], [3.02, 3.692, 7.984], [1.174, 5.697, 1.092], [5.671, 9.559, 1.364], [1.654, 10.323, 9.375], [10.233, 8.457, 5.227], [10.487, 4.927, 3.427], [10.909, 9.641, 1.271], [4.545, 7.567, 5.868], [8.478, 3.207, 4.745], [3.84, 8.504, 10.45], [5.967, 9.544, 6.535], [4.995, 4.378, 1.963], [3.613, 3.024, 5.229], [3.663, 7.104, 8.336], [6.006, 8.179, 9.303], [4.073, 1.88, 2.326], [6.952, 0.228, 8.63], [0.211, 3.891, 7.528], [2.256, 3.952, 3.023], [2.557, 7.253, 3.748], [9.002, 5.986, 5.675], [2.071, 9.218, 5.903], [0.085, 3.108, 1.402], [7.666, 8.532, 10.837], [1.778, 0.846, 1.061], [6.863, 1.257, 1.547], [1.544, 1.418, 7.001], [5.157, 2.657, 10.918], [5.853, 4.147, 8.671], [2.647, 9.236, 1.676], [9.621, 1.433, 7.789]], "Ti": [[5.903, 8.986, 4.759], [7.829, 7.656, 9.087], [5.7, 5.95, 2.72], [5.67, 0.353, 7.34], [3.263, 2.113, 6.733], [5.689, 8.137, 0.284], [3.06, 6.721, 10.015], [0.004, 6.225, 10.72], [3.951, 3.478, 3.478], [6.249, 2.968, 1.593], [5.029, 8.07, 7.623], [8.864, 4.906, 4.234], [9.685, 3.551, 8.684], [0.427, 8.734, 9.182], [3.345, 6.391, 5.122], [0.405, 0.807, 8.167], [9.233, 9.433, 0.472], [4.371, 3.652, 9.442]]}}, "run_times": ["melt and quench on the learned potential PET-MAD-S 1.6 (with VASP's single points, to correct its pressure), 6 runs (99 to 102 atoms): 5,816 to 9,157 s each on 4 vCPUs (AMD EPYC, Intel Xeon).", "r²SCAN+rVV10 relaxation in VASP, 6 runs (99 to 102 atoms): 546 to 6,914 s each on 16 vCPUs (AMD EPYC, Intel Xeon).", "r²SCAN response to a field in VASP, 4 runs (99 to 102 atoms): 1,301 to 4,723 s each on 16 vCPUs (AMD EPYC, Intel Xeon).", "r²SCAN response to a field in VASP (again, by damped steps, as the Born charges had missed their sum rule) (99 atoms): 6,562 s on 16 vCPUs (AMD EPYC).", "r²SCAN+rVV10 force constants in VASP, 4 runs (99 to 102 atoms): 1,236 to 2,719 s each on 16 vCPUs (AMD EPYC).", "r²SCAN+rVV10 elastic constants in VASP, 5 runs (99 to 102 atoms): 1,967 to 2,762 s each on 16 vCPUs (AMD EPYC, Intel Xeon).", "HSE06 levels in VASP, 4 runs (99 to 102 atoms): 223 to 447 s each on 16 vCPUs (AMD EPYC, Intel Xeon).", "r²SCAN optical spectrum in VASP, 4 runs (99 to 102 atoms): 769 to 1,433 s each on 16 vCPUs (AMD EPYC, Intel Xeon).", "r²SCAN+rVV10 elastic constants in VASP, with no result: 2,397 s on 16 vCPUs (Intel Xeon)."]}